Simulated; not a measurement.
{"formula": "Na3MoN3", "space_group": "Cc", "property": "orbital make-up of the electronic states", "method": {"name": "r²SCAN, with Löwdin's projections of the states", "program": "our DFT code", "known_error": "In our tests on 61 crystals, our DFT code and VASP agreed within 0.05 eV on a centre and 1 point on a share nine times in ten, but another choice of orbitals often changes a share by 10 to 60% of itself, and typically moves a centre by 0.1 eV, or by 0.3 for an early metal's d and 0.7 for a metal's p."}, "notes": ["Our DFT code projects the states on free atoms' orbitals, made orthogonal by Löwdin's method, and our own script averages over energy, so counts and shares are approximate.", "A shell's centre is the mean energy of the middle 80% of its filled states, over all its element's atoms, and its marks are the means around their 10% and 90% points. Its count includes its share of the bonds, so a formally empty shell has one too.", "What a shell has below the lowest energy that is counted, as in the 2s bands of N, O and F, is left out, so its count can be short.", "Energies are from the valence-band top, and states are counted down to −12 eV. A shell may have gaps between its marks, so its centre is a mean and needn't be a level. Weight in a distant band can pull a mark far out, and the centre too.", "The shares of the highest filled and the lowest empty state are means over any states that are degenerate with them. Those within 0.3 eV can differ, since a flatter band nearby can outweigh that state.", "The rest of the states lies in shells that aren't named, such as most elements' outer s, or in no orbital, as between the atoms. Most metals' empty p shells aren't projected on, so their neighbours' counts and shares take in part of that weight.", "The remaining notes are on the crystal's structure and ground state.", "The gap in r²SCAN is typically 20 to 30% too narrow, by our tests."], "values": {"filled_shells": {"Mo 4d": {"electrons_per_atom": 3.9, "centre_eV": -3.43, "lower_mark_eV": -4.3, "upper_mark_eV": -2.2}, "N 2p": {"electrons_per_atom": 4.2, "centre_eV": -1.88, "lower_mark_eV": -4.0, "upper_mark_eV": -0.3}}, "shares_within_0.3_eV_of_the_valence_band_top_percent": {"N 2p": 96, "Mo 4d": 1, "the rest": 4}, "shares_within_0.3_eV_of_the_conduction_band_bottom_percent": {"Mo 4d": 58, "N 2p": 22, "the rest": 20}, "shares_of_the_highest_filled_state_percent": {"N 2p": 97, "the rest": 3}, "shares_of_the_lowest_empty_state_percent": {"Mo 4d": 58, "N 2p": 18, "the rest": 24}}, "structure": {"cell": {"a": 13.651, "b": 10.923, "c": 6.331, "beta": 116.82}, "sites": [["Na", "4a", 0, 0.0166, 0], ["Na", "4a", 0.0179, 0.4788, 0.432], ["Na", "4a", 0.1467, 0.2359, 0.5335], ["Na", "4a", 0.2569, 0.4788, 0.259], ["Na", "4a", 0.2661, 0.036, 0.9712], ["Na", "4a", 0.3858, 0.2897, 0.0401], ["Mo", "4a", 0.1285, 0.2599, 0.9912], ["Mo", "4a", 0.381, 0.2377, 0.5653], ["N", "4a", 0.0292, 0.3037, 0.1198], ["N", "4a", 0.0817, 0.13, 0.7957], ["N", "4a", 0.1381, 0.389, 0.8252], ["N", "4a", 0.2746, 0.2226, 0.2387], ["N", "4a", 0.3441, 0.1342, 0.7401], ["N", "4a", 0.3769, 0.3924, 0.6617]], "relaxed_in": "r²SCAN", "starting_structure": "a calculated one from the Materials Project"}, "ground_state": {"method": "r²SCAN", "program": "our DFT code", "energy_above_hull_meV_per_atom": 0, "magnetic_order": "none"}, "run_times": {"this_property": ["Our DFT code, r²SCAN single point with density of states (28 atoms, 45 k-points, 490-point k-mesh for the density of states): 2.2 min on 16 vCPUs (AMD EPYC)."]}}